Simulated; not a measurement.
{"formula": "Hf2VPt", "space_group": "P4/mmm", "property": "orbital make-up of the electronic states", "method": {"name": "r²SCAN, with Löwdin's projections of the states", "program": "our DFT code", "known_error": "In our tests on 61 crystals, our DFT code and VASP agreed within 0.05 eV on a centre and 1 point on a share nine times in ten, but another choice of orbitals often changes a share by 10 to 60% of itself, and typically moves a centre by 0.1 eV, or by 0.3 for an early metal's d and 0.7 for a metal's p."}, "notes": ["Our DFT code projects the states on free atoms' orbitals, made orthogonal by Löwdin's method, and our own script averages over energy, so counts and shares are approximate.", "A shell's centre is the mean energy of the middle 80% of its filled states, over all its element's atoms, and its marks are the means around their 10% and 90% points. Its count includes its share of the bonds, so a formally empty shell has one too.", "Energies are from the Fermi level, and states are counted down to −12 eV, or −17 for Hf 5d and V 3d. A shell may have gaps between its marks, so its centre is a mean and needn't be a level. Weight in a distant band can pull a mark far out, and the centre too.", "Densities of states are of both spins, and are converged to about 5%, except beside narrow peaks and in dips. Those at the Fermi level are averaged over about 0.1 eV, so beside a steep edge they take in its tail.", "The rest of the states lies in shells that aren't named, such as most elements' outer s, or in no orbital, as between the atoms. Most metals' empty p shells aren't projected on, so their neighbours' counts and shares take in part of that weight.", "These states are calculated without spin–orbit coupling, which would split Hf 5d and Pt 5d.", "The remaining notes are on the crystal's structure and ground state.", "r²SCAN can give a metal moments that are too large, or that the real one lacks, and can choose the wrong order."], "structure": {"cell": {"a": 3.37, "c": 6.365}, "sites": [["Hf", "2g", 0, 0, 0.248], ["V", "1c", 0.5, 0.5, 0], ["Pt", "1d", 0.5, 0.5, 0.5]], "relaxed_in": "r²SCAN", "starting_structure": "a calculated one from the Alexandria database"}, "values": {"filled_shells": {"Hf 5d": {"electrons_per_atom": 3.1, "centre_eV": -2.48, "lower_mark_eV": -5.2, "upper_mark_eV": -0.5}, "V 3d": {"electrons_per_atom": 3.9, "centre_eV": -1.54, "lower_mark_eV": -3.0, "upper_mark_eV": -0.6}, "Pt 5d": {"electrons_per_atom": 8.9, "centre_eV": -4.29, "lower_mark_eV": -5.4, "upper_mark_eV": -2.3}}, "states_at_the_fermi_level_per_eV_per_atom": 0.66, "mean_states_per_eV_per_atom_in_ranges_from_the_fermi_level": {"−1.5 to 0 eV": 0.82, "−0.3 to 0 eV": 0.55, "0 to 0.3 eV": 0.81, "0 to 1.5 eV": 0.86}, "shares_at_the_fermi_level_percent": {"Hf 5d": 50, "V 3d": 25, "Pt 5d": 8, "the rest": 17}, "states_at_the_fermi_level_per_eV_per_atom_of_its_element": {"Hf 5d": 0.67, "V 3d": 0.66, "Pt 5d": 0.2}}, "ground_state": {"method": "r²SCAN", "program": "our DFT code", "energy_above_hull_meV_per_atom": 59, "magnetic_order": "ferromagnetic"}, "notes_on_the_results": {"notes": ["Within 1.5 eV of the Fermi level the density of states, per eV and atom and averaged over about 0.1 eV, is highest (1.69) at −1.45 eV. It stays above half of that from −2.12 to −1.07 eV, which reaches beyond those 1.5 eV. Within 1.5 eV of the Fermi level it is lowest (0.49) at −0.25 eV."]}, "run_times": {"this_property": ["Our DFT code, r²SCAN single point with density of states (4 atoms, 726 k-points, 3,971-point k-mesh for the density of states, spin-polarised): 82 s on 4 vCPUs (Intel Xeon)."]}}